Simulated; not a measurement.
{"formula": "Mg3Sb2", "space_group": "R-3c", "property": "electric field gradients and quadrupole couplings", "method": {"name": "r²SCAN+rVV10", "program": "dft", "known_error": "In our tests on 74 crystals, 83 quadrupole couplings of various elements lay typically 10% from the measured ones, and within 25% four times in five, though small ones can be far off."}, "notes": ["The gradients are for atoms at rest. Vzz is the tensor's principal value of largest size. A coupling is the size of eQVzz/h, for the isotope's tabulated quadrupole moment Q (Stone, IAEA, INDC(NDS)-0833, 2021).", "Spin–orbit coupling is left out, which can move the gradients at and beside Sb. In our tests it moved some heavy elements' by next to nothing, and Bi's in Bi₂Se₃ by over half."], "caution": "The crystal's structure or ground state is in some doubt; see the notes after the results.", "structure": {"cell": {"a": 7.346, "c": 17.445}, "sites": [["Mg", "18e", 0.2639, 0, 0.25], ["Sb", "12c", 0, 0, 0.1236]], "relaxed_in": "r²SCAN+rVV10", "starting_structure": "a calculated one from the Alexandria database"}, "values": {"sites": {"Mg": {"Vzz_1e21_V_per_m2": 1.25, "asymmetry": 0.05, "isotope": "25Mg", "quadrupole_coupling_size_MHz": 6.03, "highest_NQR_line_MHz": 1.81}, "Sb": {"Vzz_1e21_V_per_m2": -0.89, "asymmetry": 0.0, "Vzz_axis": "along c", "isotope": "121Sb", "quadrupole_coupling_size_MHz": 11.7, "highest_NQR_line_MHz": 3.52}}}, "ground_state": {"method": "r²SCAN+rVV10", "program": "dft", "energy_above_hull_meV_per_atom": 52, "magnetic_order": "none"}, "notes_on_the_results": {"notes": ["By Löwdin's projections, Sb's p orbital along the axis of Vzz holds 1.65 electrons, and the two across it 1.65 each on average. These counts move charge from anions to cations, so they compare only between sites with like neighbours, and to about 0.03 electron. In our tests an imbalance of under 0.2 electron followed the gradient poorly.", "The remaining notes are on the crystal's structure and ground state.", "The crystal lies 52 meV per atom above another structure of this formula, one from the Materials Project in space group Ia-3.", "Another structure of this formula, a measured one (COD 1539534) in space group P-3m1, lies 45 meV per atom below the crystal.", "In r²SCAN+rVV10, a gap as narrow as this crystal's is often half the real one, or less."]}, "run_times": {"this_property": ["r²SCAN+rVV10 single point with electric field gradients (10 atoms, 175 k-points): 11 s on 4 vCPUs (AMD EPYC).", "r²SCAN+rVV10 single point (10 atoms, 175 k-points): 25 s on 4 vCPUs (Intel Xeon).", "Together these used 2.4 vCPU-minutes."]}}